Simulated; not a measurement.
{"formula": "Hf2Co3Ni", "space_group": "R-3m", "property": "magnetic ground state among collinear orders", "method": {"name": "r²SCAN", "program": "dft", "known_error": "On metals of V to Ni other than oxides and halides in our tests, it told rightly whether a magnet has a net moment or is an antiferromagnet in 82 of 96, made strong magnets' net moments 14% too large on average, and gave moments to 13 of 22 that have no magnetic order. Its competing phases and elements may have used any of our builds. Put on one zero, their energies agreed within 0.13 meV per atom in nine of ten, but about one magnetic run in fifty ended in another state."}, "notes": ["The moments are spins alone, and a site's is that within a sphere whose radius is about 0.4 of its atom's shortest bond.", "The values with spin–orbit coupling rest on a further run, with no atom moved and the spins started along c. All the others leave it out.", "Moments that are too large can reverse the polarisation's sign, as they do in iron.", "r²SCAN puts the magnetic metals Cr, Fe and Co too low in energy beside many of their compounds, so one that has been made can seem unstable, most of all where that element is among its competing phases.", "In our tests r²SCAN made most magnetic metals' net moments too large, a few by over half. A weak moment can be several times too large, and even a large one may not be real."], "caution": "Some of these results are doubtful; see the notes after them.", "structure": {"cell": {"a": 4.797, "c": 12.336}, "sites": [["Hf", "6c", 0, 0, 0.3799], ["Co", "9d", 0.5, 0, 0.5], ["Ni", "3a", 0, 0, 0]], "relaxed_in": "r²SCAN", "starting_structure": "a calculated one from the Alexandria database"}, "values": {"magnetic_order": "ferromagnetic", "kind_of_order_is_decided_in_this_method": true, "net_moment_μB_per_formula_unit": 3.26, "magnetisation_T": 0.46, "site_moments_μB": {"Hf": -0.24, "Co": 1.48, "Ni": -0.08}, "spin_polarisation_at_fermi_level_percent": -33, "with_spin_orbit": {"sizes_of_spin_moments_μB": {"Hf": 0.24, "Co": 1.46}, "net_spin_moment_μB_per_formula_unit": 3.19}, "without_it_on_the_same_k_points": {"sizes_of_spin_moments_μB": {"Hf": 0.24, "Co": 1.46}, "net_spin_moment_μB_per_formula_unit": 3.18}, "list_of_orders": [{"order": "parallel spins", "energy_meV_per_magnetic_atom": 0}, {"order": "spins opposed in none of the Co–Co pairs at 2.40 Å and half at 4.34 Å", "energy_meV_per_magnetic_atom": 12.1}, {"order": "spins opposed in none of the Co–Co pairs at 2.40 Å and all at 4.34 Å", "energy_meV_per_magnetic_atom": 28}, {"order": "spins opposed in 1/3 of the Co–Co pairs at 2.40 Å and 1/3 at 4.34 Å", "energy_meV_per_magnetic_atom": 88}]}, "ground_state": {"method": "r²SCAN", "program": "dft", "energy_above_hull_meV_per_atom": 39}, "notes_on_the_results": {"notes": ["By their coarse meshes of k-points, the list's energies can be several meV off.", "The polarisation is averaged over about 0.1 eV, and is negative since it favours the minority spin.", "This is the lowest state found from ten collinear starts. The list's distances and energies, per Co, are from rougher runs with fewer k-points, on the structure relaxed from parallel spins. With the two compared states relaxed and with the full k-points, the best other state of short period (spins opposed in none of the pairs at 2.40 Å and all at 4.34 Å) lies 27 meV per Co higher. An order that turns over less often, as with two layers up and two down, or unevenly, as with one spin in four, lies closer to parallel spins, at +11.2 meV per Co with the full k-points, but isn't counted as the best other state. The list leaves out further states, from +109 up."]}}